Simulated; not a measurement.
{"formula": "Sr2CaP2", "space_group": "Ibam", "property": "point defect", "of": {"defect": "P vacancy"}, "method": {"name": "DD-RSH-CAM supercell at one k-point, with the atoms held where r²SCAN+rVV10 left them after a search in PBEsol, and corrected for its size", "program": "VASP 6.6.1, with our DFT code for the band gap and the permittivities, and pydefect 0.10.1 for the correction", "known_error": "Seven anion vacancies' levels were 0.2 eV from measured ones on average."}, "notes": ["Charges from +3 to −1 were calculated, in a supercell of 50 atoms whose images lie 11.9 Å apart. There, at one mean-value k-point, away from Γ, VASP relaxed eleven defect structures with PBEsol, and then, with r²SCAN+rVV10, the best at each charge that the defect held. A relaxation stops, often at its first step in the second functional, once it is predicted to gain under 4 meV more in the first or 8 meV in the second, and that gain is counted. One that runs out of steps may have up to 50 meV left. The size correction (after Kumagai and Oba) uses a static permittivity of 11 to 43 by axis.", "The remaining notes are on the crystal's structure and ground state.", "The gap in r²SCAN+rVV10 is typically 20 to 30% too narrow, by our tests."], "caution": "Some of these results are doubtful; see the notes after them.", "structure": {"cell": {"a": 7.665, "b": 11.888, "c": 6.544}, "sites": [["Sr", "8j", 0.1401, 0.3535, 0], ["Ca", "4a", 0, 0, 0.25], ["P", "8j", 0.2471, 0.1105, 0]], "relaxed_in": "r²SCAN+rVV10", "starting_structure": "a calculated one from the Alexandria database"}, "values": {"host_band_gap_eV": 2.24, "stable_charges": [3, 2, 1, 0], "transition_levels": [{"charges": "+3/+2", "above_valence_band_eV": 0.0, "below_conduction_band_eV": 2.24}, {"charges": "+2/+1", "above_valence_band_eV": 0.86, "below_conduction_band_eV": 1.38}, {"charges": "+1/0", "above_valence_band_eV": 1.81, "below_conduction_band_eV": 0.43}]}, "ground_state": {"method": "r²SCAN+rVV10", "program": "our DFT code", "energy_above_hull_meV_per_atom": 49, "magnetic_order": "none"}, "notes_on_the_results": {"notes": ["VASP then ran DD-RSH-CAM on five of the defect's structures and on the perfect cell, with the atoms held. Those are the states that were stable in r²SCAN or might become so, and the hybrid hasn't tested any other charge. The valence-band top is the perfect cell's highest level, moved by r²SCAN's step from its k-point to the true top, and the gap of 2.2 eV is DD-RSH-CAM's by our DFT code. DD-RSH-CAM's share of exact exchange falls from 100% at short range to 15% at long range, which is the inverse of the crystal's electronic permittivity, and is half way between at 0.4 Å.", "As the Fermi level rises through the gap, the defect's charge goes from +3 to +2, then +1, then 0. (+3/+2) lies 0.00 eV above the valence-band top and 2.24 eV below the conduction-band bottom. (+2/+1) lies 0.86 eV above the valence-band top and 1.38 eV below the conduction-band bottom. (+1/0) lies 1.81 eV above the valence-band top and 0.43 eV below the conduction-band bottom. No negative state was found to be stable in the gap (though the crossing (0/−1) lies only 0.13 eV inside the conduction band).", "Counting from the valence-band top, the study from r²SCAN+rVV10's energies, in HSE06's gap of 2.0 eV, has (+2/+1) at 0.75 eV; (+1/0) at 1.56 eV. That puts (+2/+1) 1.21 eV and (+1/0) 0.41 eV below HSE06's conduction-band bottom.", "At a charge of +3, its 2 nearest Ca (at first 2.83 Å away) move about 0.1 Å outwards, and its 5 nearest Sr (at first 3.00 to 3.41 Å away) move by 0.1 to 0.5 Å outwards. At a charge of +2, with one unpaired electron and 52% of the atoms' spin on two Ca, one Sr and two P, its 2 nearest Ca (at first 2.83 Å away) move by under 0.05 Å on average, and its 5 nearest Sr (at first 3.00 to 3.41 Å away) move by 0.1 to 0.4 Å outwards. At a charge of +1, its 2 nearest Ca (at first 2.83 Å away) move about 0.05 Å inwards, and its 5 nearest Sr (at first 3.00 to 3.41 Å away) move by up to 0.3 Å outwards and 0.1 Å inwards. At a charge of 0, with one unpaired electron and 63% of the atoms' spin on two Sr and two Ca, its 2 nearest Ca (at first 2.83 Å away) move about 0.1 Å inwards, and its 5 nearest Sr (at first 3.00 to 3.41 Å away) move by up to 0.2 Å outwards and 0.1 Å inwards.", "That near the valence-band top, and at so high a charge, (+3/+2) may not lie in the gap at all, given the error of the correction for the cell's size."]}, "run_times": {"this_property": ["Our DFT code, r²SCAN DFPT permittivity and Born charges with their ground state (10 atoms, 48 k-points, further k-points of its own for the field's response): 29 s on 16 vCPUs (Intel Xeon).", "Our DFT code, RPA@r²SCAN dielectric matrix at one q-point with its ground state (10 atoms, 3 k-points, 1,244 empty bands, 150 eV screening cutoff): 57 s on 16 vCPUs (Intel Xeon).", "Our DFT code, DD-RSH-CAM single point (10 atoms, 32 k-points): 50 s on 16 vCPUs (Intel Xeon).", "Our DFT code, DD-RSH-CAM's screened stand-in single point with band energies (10 atoms, 32 k-points, bands at 1 k-point): 59 s on 16 vCPUs (AMD EPYC).", "Our DFT code, r²SCAN single point, 2 runs (10 atoms): 6 s (32 k-points) and 10 s (144 k-points) on 4 vCPUs (AMD EPYC).", "Our DFT code, r²SCAN single point with band energies, 3 runs (10 atoms): from 7 s (32 k-points, bands at 4 k-points) to 14 s (32 k-points, bands at 63 k-points) on 4 vCPUs, summing to 33 s.", "Our DFT code, HSE06 single point with band energies (10 atoms, 32 k-points, bands at 1 k-point): 48 s on 16 vCPUs (Intel Xeon).", "Our DFT code, r²SCAN DFPT Γ-point phonons, permittivity and Born charges with their ground state (10 atoms, 48 k-points, further k-points of its own for the field's response): 56 s on 16 vCPUs (AMD EPYC).", "Our DFT code, r²SCAN DFPT Γ-point phonons with their ground state (10 atoms, 240 k-points): 97 s on 16 vCPUs (Intel Xeon).", "pydefect, finite-size charge corrections, 16 runs: 2 to 3 s each on 4 vCPUs, summing to 40 s.", "Its runs, timed or not, include those on the perfect crystal, and the semilocal search for the defect's structures."]}}